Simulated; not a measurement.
{"formula": "SrHgRuO5", "space_group": "P6_3/m", "property": "magnetic ground state among collinear orders", "method": {"name": "r²SCAN", "program": "dft", "known_error": "On insulators without a U in our tests, it told rightly whether a magnet has a net moment or is an antiferromagnet in 124 of 135, missed measured ordered moments by 0.4 μB on average, and gave an order to 9 of 22 that really have none. Its competing phases and elements may have used any of our builds. Put on one zero, their energies agreed within 0.13 meV per atom in nine of ten, but about one magnetic run in fifty ended in another state."}, "notes": ["The moments are spins alone, and a site's is that within a sphere whose radius is about 0.4 of its atom's shortest bond. That holds only a third to three quarters of a 4d or 5d ion's spin.", "A label such as O1 counts that element's sites, in the structure's order.", "The values with spin–orbit coupling rest on a further run, with no atom moved and the spins started along c. All the others leave it out.", "The magnetic orders were compared without spin–orbit coupling, which is strong on Ru, and can change which is lowest."], "caution": "Some of these results are doubtful; see the notes after them.", "structure": {"cell": {"a": 10.044, "c": 8.001}, "sites": [["Sr", "2b", 0, 0, 0], ["Sr", "4f", "1/3", "2/3", 0.0159], ["Hg", "6h", 0.3237, 0.0121, 0.25], ["Ru", "6h", 0.0188, 0.666, 0.25], ["O", "6h", 0.1268, 0.5442, 0.25], ["O", "6h", 0.2009, 0.1241, 0.25], ["O", "6h", 0.506, 0.3439, 0.25], ["O", "12i", 0.1151, 0.751, 0.0619]], "relaxed_in": "r²SCAN", "starting_structure": "a calculated one from the Materials Cloud three-dimensional crystals database, as copied in the data set Massive Atomic Diversity"}, "values": {"magnetic_order": "antiferromagnetic", "kind_of_order_is_decided_in_this_method": true, "net_moment_μB_per_formula_unit": 0.0, "site_moments_μB": {"Ru": [0.84, -0.84], "O1": [0.03, -0.03], "O2": [0.04, -0.04], "O3": [0.13, -0.13], "O4": [0.14, -0.14]}, "with_spin_orbit": {"sizes_of_spin_moments_μB": {"Ru": 0.84}}, "without_it_on_the_same_k_points": {"sizes_of_spin_moments_μB": {"Ru": 0.84}}, "list_of_orders": [{"order": "the ground state's order (spins opposed in 1/3 of the Ru–Ru pairs at 5.09 Å and all at 5.29 Å)", "energy_meV_per_magnetic_atom": -22}, {"order": "spins opposed in all of the Ru–Ru pairs at 5.09 Å and 1/3 at 5.29 Å", "energy_meV_per_magnetic_atom": -21}, {"order": "spins opposed in 1/3 of the Ru–Ru pairs at 5.09 Å and 2/3 at 5.29 Å", "energy_meV_per_magnetic_atom": -21}, {"order": "spins opposed in 2/3 of the Ru–Ru pairs at 5.09 Å and 1/3 at 5.29 Å", "energy_meV_per_magnetic_atom": -21}, {"order": "parallel spins", "energy_meV_per_magnetic_atom": 0}]}, "ground_state": {"method": "r²SCAN", "program": "dft", "energy_above_hull_meV_per_atom": 0}, "notes_on_the_results": {"notes": ["By their coarse meshes of k-points, the list's energies can be several meV off.", "Spins are opposed in 1/3 of the Ru–Ru pairs at 5.10 Å and in all at 5.28 Å. The spins form (102) layers 1.2 Å apart, three up and three down.", "This is the lowest state found from 14 collinear starts. The list's distances and energies, per Ru, are from rougher runs with fewer k-points, on the structure relaxed from parallel spins. With the two compared states relaxed and with the full k-points, this state lies 22 meV per Ru below parallel spins. The list leaves out further states, from −20 up.", "Without a U, the gap in r²SCAN of a compound with moments on an open d shell can be several times too narrow."]}}